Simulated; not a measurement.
{"formula": "Pd2MnAl", "space_group": "P4/mmm", "property": "relaxed structure and formation energy", "method": {"name": "r²SCAN", "program": "dft", "known_error": "On magnetic metals in our tests, it missed measured formation enthalpies by 0.08 eV per atom and volumes by 2% on average. Its competing phases and elements may have used any of our builds. Put on one zero, their energies agreed within 0.13 meV per atom in nine of ten, but about one magnetic run in fifty ended in another state."}, "notes": ["A learned potential took the relaxation's first steps, and DFT finished it. No distortion of lower symmetry was looked for, except any that an order of spins or orbitals brings, so the crystal may be unstable against one.", "The hull is built from a list of measured and predicted phases of these elements, in the same method. Most of those were relaxed by a learned potential and then loosely by DFT, which in a few left the potential's cell as it was.", "In our tests the cohesive energies of 22 transition metals missed by 0.4 eV per atom on average, and a compound carries its elements' errors in proportion.", "The states at the Fermi level are averaged over about 0.1 eV.", "r²SCAN can give a metal moments that are too large, or that the real one lacks, and can choose the wrong order."], "values": {"formation_energy_eV_per_atom": -0.731, "energy_above_hull_meV_per_atom": 5, "cohesive_energy_eV_per_atom": 4.49, "band_gap_eV": 0.0, "states_at_fermi_level_per_eV_per_atom": 0.25, "unenhanced_sommerfeld_coefficient_mJ_per_K2_per_mol_of_atoms": 0.58, "density_g_per_cm3": 8.44, "volume_Å3_per_atom": 14.5, "magnetic_order": "antiferromagnetic", "kind_of_order_is_decided_in_this_method": true, "net_moment_μB_per_formula_unit": 0.0, "dimensions_of_bonding": 3, "is_polar": false, "nearest_neighbours_Å": {"Pd–Al": 2.6, "Pd–Mn": 2.76}, "neighbours": {"Pd": "4 Al at 2.60 Å, 4 Mn at 2.76 Å and 4 Pd at 2.89 Å", "Mn": "8 Pd at 2.76 Å and 4 Mn at 2.89 Å [cuboctahedron]", "Al": "8 Pd at 2.60 Å and 4 Al at 2.89 Å [distorted cuboctahedron]"}, "shortest_distances_of_other_pairs_Å": {"Mn–Al": 3.47}, "lowest_mixture_of_other_formulas": [{"formula": "PdAl", "space_group": "P2_13", "share_of_atoms": 0.5, "formation_energy_eV_per_atom": -0.926, "structure_is_from": "the Materials Project"}, {"formula": "MnPd", "space_group": "P4/mmm", "share_of_atoms": 0.5, "formation_energy_eV_per_atom": -0.544, "structure_is_from": "the Materials Project"}], "energy_above_that_mixture_meV_per_atom": 5}, "structure": {"cell": {"a": 2.89, "c": 6.944}, "sites": [["Pd", "2g", 0, 0, 0.2679], ["Mn", "1c", 0.5, 0.5, 0], ["Al", "1d", 0.5, 0.5, 0.5]], "relaxed_in": "r²SCAN", "before_relaxation": {"source": "a calculated one from the Alexandria database", "space_group": "P4/mmm", "cell": {"a": 2.979, "c": 6.693}, "sites": [["Pd", "2g", 0, 0, 0.2664], ["Mn", "1c", 0.5, 0.5, 0], ["Al", "1d", 0.5, 0.5, 0.5]]}}, "notes_on_the_results": {"notes": ["The formation energy is relative to fcc Pd (ferromagnetic in r²SCAN, unlike the real metal; the moments lower that metal by about 10 meV per Pd atom), antiferromagnetic δ-Mn (lower in r²SCAN than its usual form) and fcc Al.", "Another structure of this formula, one from the Materials Project in space group Fm-3m, lies 13 meV per atom above the crystal.", "Its electrons could fill whole bands, but these overlap the next by at least 1.50 eV."]}, "run_times": {"relaxation_and_ground_state": ["The learned potential PET-OMat, first guess at the structure, which DFT may not use (4 atoms): 14 s on 4 vCPUs (AMD EPYC).", "r²SCAN single point, 23 runs (spin-polarised): from 8 s (4 atoms, 144 k-points) to 48 s (16 atoms, 200 k-points, light settings) on 4 vCPUs (Intel Xeon), summing to 7.5 min.", "r²SCAN single point (16 atoms, 250 k-points, spin-polarised, light settings): 13 s on 16 vCPUs (Intel Xeon).", "r²SCAN relaxation, 2 runs (4 atoms, spin-polarised): 25 s (576 k-points, 8 steps) and 39 s (648 k-points, 12 steps) on 4 vCPUs (Intel Xeon).", "r²SCAN relaxation, 8 runs (spin-polarised): from 9 s (8 atoms, 288 k-points, 7 steps) to 34 s (8 atoms, 400 k-points, 11 steps) on 16 vCPUs, summing to 3.0 min.", "r²SCAN single point with band energies (8 atoms, 800 k-points, bands at 172 k-points, spin-polarised): 24 s on 16 vCPUs (Intel Xeon).", "Together these used 93 vCPU-minutes."]}}